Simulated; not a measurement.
{"formula": "NbSbO4", "space_group": "Pnna", "property": "large polarons", "method": {"name": "r²SCAN, by Fröhlich's model and Feynman's solution of it, from the band masses, the Born charges and the vibrations at Γ", "program": "dft", "known_error": "In our tests on six simple semiconductors and halides, the electrons' coupling lay within 20% of the value that follows from measurements in five (listed by Devreese, arXiv:cond-mat/0004497) and was half of it in CuCl (whose measured phonon we took from memory), and holes, edges of d or f bands and compounds of Pb, Bi or Po weren't tested."}, "notes": ["The values leave out spin–orbit coupling.", "The remaining notes are on the crystal's structure and ground state.", "The gap in r²SCAN is typically 20 to 30% too narrow, by our tests."], "caution": "Some of these results are doubtful; see the notes after them.", "structure": {"cell": {"a": 5.585, "b": 11.889, "c": 4.994}, "sites": [["Nb", "4d", 0.1358, 0.25, 0.25], ["Sb", "4c", 0.25, 0, 0.6929], ["O", "8e", 0.0792, 0.0949, 0.4175], ["O", "8e", 0.1537, 0.6991, 0.5078]], "relaxed_in": "r²SCAN", "starting_structure": "a calculated one from the Materials Project"}, "values": {"electron_frohlich_coupling": null, "electron_polaron_binding_meV": null, "electron_polaron_mass_m_e": null, "hole_frohlich_coupling": null, "hole_polaron_binding_meV": null, "hole_polaron_mass_m_e": null, "mean_longitudinal_polar_phonon_meV": null}, "ground_state": {"method": "r²SCAN", "program": "dft", "energy_above_hull_meV_per_atom": 0, "magnetic_order": "none"}, "notes_on_the_results": {"notes": ["A vibration at Γ is imaginary, at 39i cm⁻¹, so the crystal would distort. That vibration's kinetic energy is 48% Sb and 47% O. The model can't be solved with that vibration. ε∞, which doesn't depend on the vibrations, is 5.51."]}, "run_times": {"this_property": ["r²SCAN DFPT Γ-point phonons, permittivity and Born charges with their ground state (24 atoms, 24 k-points, further k-points of its own for the field's response): 1.9 min on 16 vCPUs (Intel Xeon).", "r²SCAN DFPT Γ-point phonons with their ground state (24 atoms, 120 k-points): 3.9 min on 16 vCPUs (Intel Xeon).", "r²SCAN single point with band energies, 2 runs (24 atoms, 24 k-points): 23 s (bands at 105 k-points) and 32 s (bands at 99 k-points) on 16 vCPUs (Intel Xeon).", "r²SCAN single point with band energies (24 atoms, 24 k-points, bands at 1 k-point): 33 s on 4 vCPUs (Intel Xeon).", "Together these used 1.8 vCPU-hours."]}}